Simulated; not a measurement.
{"formula": "Ca3YSb2", "space_group": "Immm", "property": "relaxed structure and formation energy", "method": {"name": "r²SCAN+rVV10", "program": "dft"}, "notes": ["A learned potential took the relaxation's first steps, and DFT finished it. No distortion of lower symmetry was looked for, except any that an order of spins or orbitals brings, so the crystal may be unstable against one.", "The values with spin–orbit coupling rest on a further run, with no atom moved. All the others leave it out.", "The hull is built from a list of measured and predicted phases of these elements, in the same method. Most of those were relaxed by a learned potential and then loosely by DFT, which in a few left the potential's cell as it was.", "In our tests the cohesive energies of 22 transition metals missed by 0.4 eV per atom on average, and a compound carries its elements' errors in proportion.", "The states at the Fermi level are averaged over about 0.1 eV.", "A label such as Ca1 counts that element's sites, in the structure's order.", "The formation energy is relative to fcc Ca, hcp Y (ferromagnetic in r²SCAN+rVV10, unlike the real metal; the moments lower that metal by about 40 meV per Y atom) and rhombohedral Sb.", "Our list of phases has no other structure of this formula, so none was compared."], "values": {"formation_energy_eV_per_atom": -1.003, "energy_above_hull_meV_per_atom": 53, "cohesive_energy_eV_per_atom": 3.77, "band_gap_eV": 0.0, "states_at_fermi_level_per_eV_per_atom": 0.45, "unenhanced_sommerfeld_coefficient_mJ_per_K2_per_mol_of_atoms": 1.06, "density_g_per_cm3": 4.08, "volume_Å3_per_atom": 30.68, "magnetic_order": "none", "formation_energy_with_spin_orbit_eV_per_atom": -1.002, "band_gap_with_spin_orbit_eV": 0.0, "states_at_fermi_level_with_spin_orbit_per_eV_per_atom": 0.45, "dimensions_of_bonding": 3, "is_polar": false, "nearest_neighbours_Å": {"Ca–Sb": 3.17, "Y–Sb": 3.21}, "neighbours": {"Ca1": "4 Sb at 3.26 Å, 4 Y at 3.34 Å and 4 Ca at 3.71 Å", "Ca2": "5 Sb (1 at 3.17 and 4 at 3.40 Å), 2 Ca at 3.71 Å and 2 Y at 3.75 Å", "Y": "4 Sb at 3.21 Å and 8 Ca (4 at 3.34 and 4 at 3.75 Å)", "Sb": "7 Ca (1 at 3.17, 2 at 3.26 and 4 at 3.40 Å) and 2 Y at 3.21 Å"}, "lowest_mixture_of_other_formulas": [{"formula": "Ca5Sb3", "space_group": "Pnma", "share_of_atoms": 0.8, "formation_energy_eV_per_atom": -1.196, "structure_is_from": "the Materials Project"}, {"formula": "Y", "share_of_atoms": 0.111}, {"formula": "Y5Sb3", "space_group": "P6_3/mcm", "share_of_atoms": 0.089, "formation_energy_eV_per_atom": -1.117, "structure_is_from": "the Materials Project"}], "energy_above_that_mixture_meV_per_atom": 53}, "structure": {"cell": {"a": 4.646, "b": 4.787, "c": 16.554}, "sites": [["Ca", "2a", 0, 0, 0], ["Ca", "4j", 0.5, 0, 0.1747], ["Y", "2c", 0.5, 0.5, 0], ["Sb", "4j", 0.5, 0, 0.3663]], "relaxed_in": "r²SCAN+rVV10", "before_relaxation": {"source": "a calculated one from the Alexandria database", "space_group": "Immm", "cell": {"a": 4.678, "b": 4.839, "c": 16.643}, "sites": [["Ca", "2a", 0, 0, 0], ["Ca", "4j", 0.5, 0, 0.1742], ["Y", "2c", 0.5, 0.5, 0], ["Sb", "4j", 0.5, 0, 0.3661]]}}, "notes_on_the_results": {"notes": ["No lower state came from starting with parallel or opposed spins."], "on_the_method": {"known_error": "On compounds with a large volume per atom in our tests, it missed measured formation enthalpies by 0.06 eV per atom and volumes by 1.7% on average. Its competing phases and elements may have used any of our builds. Put on one zero, their energies agreed within 0.13 meV per atom in nine of ten, but about one magnetic run in fifty ended in another state."}}, "run_times": {"relaxation_and_ground_state": ["The learned potential PET-MAD, first guess at the structure, which DFT may not use (6 atoms): 15 s on 4 vCPUs (AMD EPYC).", "r²SCAN+rVV10 single point, 7 runs (6 atoms): from 7 s (240 k-points, light settings) to 18 s (240 k-points, spin-polarised, light settings) on 4 vCPUs, summing to 88 s.", "r²SCAN+rVV10 single point, 4 runs (12 atoms, spin-polarised, light settings): from 9 s to 20 s (both of those: 120 k-points) on 16 vCPUs (AMD EPYC), summing to 54 s.", "r²SCAN+rVV10 relaxation (6 atoms, 240 k-points, 4 steps): 7 s on 16 vCPUs (AMD EPYC).", "r²SCAN+rVV10 single point with band energies (6 atoms, 243 k-points, bands at 220 k-points): 5 s on 16 vCPUs (AMD EPYC).", "r²SCAN+rVV10 single point with density of states (6 atoms, 144 k-points, 1,152-point k-mesh for the density of states): 10 s on 16 vCPUs (AMD EPYC).", "r²SCAN+rVV10+SOC single point with density of states (6 atoms, 144 k-points, 1,152-point k-mesh for the density of states): 21 s on 16 vCPUs (AMD EPYC).", "Together these used 33 vCPU-minutes."]}}